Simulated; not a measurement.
{"material": "amorphous Hf₀.₇Si₀.₃O₁.₄₅N₀.₃₆ on GaN", "family": "amorphous insulators on GaN and silicon carbide", "design": {"channel": "GaN", "host": "Hf", "guest": "Si", "share": 0.3, "nitrogen": 0.2}, "what": "one cell of amorphous Hf₀.₇Si₀.₃O₁.₄₅N₀.₃₆", "formula": "Hf26N14O53Si11", "method": "Quenched from the melt with the learned potential PET-MAD, which also gave the vibrations, and relaxed with its cell in r²SCAN (our DFT code). The gap with vibrations is from one snapshot, so its difference from the gap at rest is noisy. A gap is at Γ. It passes over one filled level for every 20 anions, and up to as many empty ones that are spread over fewer than ten atoms. The optical permittivity is from r²SCAN in VASP.", "check_against_measurements": {"summary": "Barriers for holes were compared with 18 photoemission values from three groups, mostly of simple oxides on GaN. A change of insulator within one group's values was 0.63 eV off, against 1.03 eV for predicting no change, but among the metal oxides alone it was hardly better than predicting no change. Barriers for electrons failed the same check (1.6 eV off, no better than no change), and oxynitrides, the interface's own dipole and the other properties are unchecked.", "properties": {"barrier for holes": {"bar": "missed, with an error in a change of 0.63 eV, where 0.5 was allowed and predicting no change gives 1.03", "least_change_taken_as_resolved": "0.65 eV"}}, "failed": {"barrier for electrons": "an error in a change of 1.63 eV, against a bar of 0.50 and 1.60 for predicting no change"}}, "known_limit": "Against 12 measured cases on GaN and SiC, ten of this method's conduction edges were within about 0.8 eV, as often high as low. MgO's was about 3 eV too low, and that of an oxide of Al and Ti 1.5 eV too high. So a change in the barrier for electrons between insulators was no better than predicting none.", "caveats": ["By our own rule, a cell is partly crystallised if its cations' strongest Bragg peak is over half a perfect crystal's. Glassy ones have 0.15 to 0.4 of it, and some lie between.", "The hybrid's gaps of these glasses can miss those of real films by about 2 eV either way. Silica's is 9.9 eV against a measured 8.9 (Afanas'ev and Stesmans, 2000), and MgO's barriers on GaN are 2.3 eV for holes and 0.1 for electrons, against a measured 1.2 and 2.8 (Supardan and colleagues, 2019)."], "quench_ps": 13.8, "partly_crystallised": false, "density_g_cm3": 7.236, "optical_permittivity_zz": 3.938, "gap_ev": {"r2scan": 3.751, "hse06": 4.677, "dielectric_dependent_pbe0": 5.468, "dielectric_dependent_pbe0_with_vibrations": 5.342}, "cations": {"Hf": {"anions_around": 6.038, "median_bond_angstrom": 2.099}, "Si": {"anions_around": 4.091, "median_bond_angstrom": 1.661}}, "largest_force_left_ev_angstrom": 0.052, "structure_from_learned_potential": {"lattice_angstrom": [[11.112, 0.0, 0.0], [0.0, 11.112, 0.0], [0.0, 0.0, 11.112]], "sites_fractional": [["O", 0.3894, 0.8618, 0.5093], ["Hf", 0.7711, 0.2805, 0.1447], ["Hf", 0.478, 0.6849, 0.8255], ["Hf", 0.769, 0.6976, 0.3654], ["O", 0.6726, 0.0025, 0.9295], ["O", 0.2132, 0.4091, 0.6766], ["O", 0.1765, 0.7943, 0.1612], ["Hf", 0.6489, 0.6551, 0.0678], ["Hf", 0.5472, 0.7941, 0.5574], ["Si", 0.2916, 0.5271, 0.6447], ["O", 0.9207, 0.6966, 0.7793], ["N", 0.0656, 0.4354, 0.1741], ["Hf", 0.807, 0.395, 0.8783], ["Hf", 0.6289, 0.9847, 0.7452], ["O", 0.7335, 0.5057, 0.7442], ["O", 0.2162, 0.6495, 0.6029], ["O", 0.1482, 0.6362, 0.8341], ["O", 0.2228, 0.1062, 0.8272], ["Hf", 0.7495, 0.6922, 0.7356], ["O", 0.2229, 0.9053, 0.7204], ["Hf", 0.614, 0.9503, 0.2495], ["Hf", 0.8587, 0.9252, 0.5315], ["O", 0.6134, 0.125, 0.3656], ["O", 0.3752, 0.5599, 0.7575], ["N", 0.4854, 0.8651, 0.7403], ["Si", 0.9455, 0.0733, 0.2564], ["O", 0.6896, 0.2704, 0.9635], ["Si", 0.8617, 0.161, 0.6675], ["O", 0.4162, 0.2595, 0.4338], ["Hf", 0.2198, 0.5023, 0.2388], ["N", 0.4145, 0.2764, 0.029], ["O", 0.0065, 0.6235, 0.0001], ["Si", 0.0602, 0.3256, 0.0628], ["N", 0.4512, 0.86, 0.2518], ["O", 0.2226, 0.09, 0.5304], ["N", 0.7166, 0.8472, 0.6323], ["O", 0.5993, 0.0934, 0.6053], ["Hf", 0.2984, 0.9378, 0.1908], ["O", 0.8172, 0.1147, 0.1981], ["O", 0.1209, 0.5654, 0.3788], ["N", 0.3831, 0.4085, 0.2598], ["Si", 0.2302, 0.6339, 0.4549], ["Hf", 0.0754, 0.0113, 0.7707], ["O", 0.4806, 0.0868, 0.8314], ["O", 0.933, 0.3833, 0.5226], ["O", 0.6615, 0.3128, 0.5039], ["Hf", 0.9054, 0.5369, 0.1358], ["O", 0.8267, 0.032, 0.7238], ["O", 0.5268, 0.5619, 0.9607], ["Hf", 0.2014, 0.1551, 0.3695], ["O", 0.1016, 0.878, 0.9374], ["N", 0.15, 0.3339, 0.9376], ["Si", 0.4571, 0.7098, 0.2915], ["N", 0.3437, 0.5092, 0.4999], ["O", 0.8125, 0.1314, 0.524], ["O", 0.0233, 0.9421, 0.6047], ["O", 0.7391, 0.5978, 0.2158], ["N", 0.196, 0.343, 0.3795], ["O", 0.5656, 0.097, 0.1458], ["Hf", 0.2234, 0.9134, 0.5375], ["N", 0.6805, 0.8375, 0.1235], ["O", 0.9258, 0.9629, 0.352], ["O", 0.2833, 0.5583, 0.0735], ["O", 0.6013, 0.3483, 0.1754], ["O", 0.7742, 0.5326, 0.0001], ["Hf", 0.3511, 0.9505, 0.8403], ["Hf", 0.0896, 0.3348, 0.7697], ["Hf", 0.482, 0.2318, 0.2622], ["Si", 0.6616, 0.1681, 0.4981], ["N", 0.6728, 0.7554, 0.8948], ["O", 0.3474, 0.7796, 0.9266], ["Hf", 0.0102, 0.3625, 0.3622], ["Si", 0.9922, 0.9527, 0.0047], ["O", 0.3244, 0.0093, 0.0232], ["Hf", 0.2546, 0.1895, 0.9907], ["O", 0.6995, 0.8752, 0.3952], ["Hf", 0.7739, 0.4283, 0.5798], ["O", 0.9381, 0.6888, 0.2397], ["O", 0.007, 0.178, 0.6941], ["O", 0.9902, 0.071, 0.922], ["Hf", 0.5512, 0.1607, 0.9787], ["O", 0.3383, 0.1159, 0.2462], ["O", 0.5708, 0.6568, 0.6675], ["Hf", 0.4457, 0.4523, 0.0893], ["N", 0.9675, 0.4606, 0.806], ["O", 0.13, 0.2034, 0.1189], ["O", 0.5003, 0.6282, 0.1766], ["O", 0.1608, 0.7725, 0.4353], ["O", 0.7958, 0.2797, 0.7191], ["O", 0.0092, 0.9802, 0.1502], ["Si", 0.3412, 0.3838, 0.4145], ["O", 0.1783, 0.967, 0.3286], ["O", 0.8498, 0.3932, 0.262], ["O", 0.3216, 0.66, 0.3269], ["Hf", 0.1918, 0.7055, 0.9919], ["Si", 0.0077, 0.6018, 0.8484], ["Hf", 0.0426, 0.8195, 0.307], ["N", 0.9092, 0.3332, 0.03], ["N", 0.0179, 0.1822, 0.33], ["O", 0.9133, 0.7719, 0.4529], ["O", 0.5588, 0.6919, 0.3972], ["O", 0.871, 0.8765, 0.9834], ["O", 0.7604, 0.5892, 0.5044], ["Si", 0.7254, 0.8753, 0.9826]]}, "structure_after_r2scan": {"lattice_angstrom": [[11.261, 0.068, -0.031], [0.068, 11.053, -0.057], [-0.031, -0.057, 11.051]], "sites_fractional": [["O", 0.3817, 0.8558, 0.5108], ["Hf", 0.7732, 0.2856, 0.1483], ["Hf", 0.4797, 0.6828, 0.8278], ["Hf", 0.7707, 0.6987, 0.3692], ["O", 0.6744, 0.0027, 0.9265], ["O", 0.2103, 0.4129, 0.6774], ["O", 0.1765, 0.7921, 0.1593], ["Hf", 0.6494, 0.6544, 0.0693], ["Hf", 0.5377, 0.7871, 0.5648], ["Si", 0.2876, 0.5306, 0.6467], ["O", 0.9174, 0.6964, 0.7771], ["N", 0.067, 0.436, 0.1729], ["Hf", 0.8074, 0.3932, 0.8797], ["Hf", 0.6271, 0.9846, 0.7436], ["O", 0.7363, 0.5046, 0.745], ["O", 0.214, 0.654, 0.6026], ["O", 0.144, 0.634, 0.8307], ["O", 0.221, 0.105, 0.8268], ["Hf", 0.7492, 0.6895, 0.7292], ["O", 0.2235, 0.903, 0.7212], ["Hf", 0.6113, 0.9493, 0.2488], ["Hf", 0.8576, 0.9242, 0.5308], ["O", 0.6137, 0.1249, 0.3668], ["O", 0.3721, 0.5625, 0.7593], ["N", 0.4843, 0.8633, 0.7416], ["Si", 0.9469, 0.0764, 0.2599], ["O", 0.6916, 0.2728, 0.9639], ["Si", 0.8608, 0.1574, 0.6685], ["O", 0.4201, 0.2618, 0.4359], ["Hf", 0.221, 0.5022, 0.2364], ["N", 0.4153, 0.2758, 0.0276], ["O", 0.0064, 0.6244, 0.9984], ["Si", 0.0599, 0.3238, 0.0617], ["N", 0.4507, 0.8602, 0.2521], ["O", 0.2229, 0.0906, 0.5333], ["N", 0.7079, 0.8459, 0.6242], ["O", 0.6011, 0.1008, 0.6088], ["Hf", 0.2977, 0.9365, 0.1914], ["O", 0.8203, 0.121, 0.2024], ["O", 0.1229, 0.5662, 0.377], ["N", 0.3831, 0.4081, 0.2591], ["Si", 0.2304, 0.6358, 0.4543], ["Hf", 0.0759, 0.0078, 0.7728], ["O", 0.4795, 0.0855, 0.8349], ["O", 0.9377, 0.3854, 0.5244], ["O", 0.6665, 0.3159, 0.5018], ["Hf", 0.9081, 0.541, 0.134], ["O", 0.8237, 0.0276, 0.7209], ["O", 0.5292, 0.5596, 0.9615], ["Hf", 0.2034, 0.1549, 0.3708], ["O", 0.0965, 0.8758, 0.9367], ["N", 0.1473, 0.3316, 0.9352], ["Si", 0.4577, 0.7104, 0.2932], ["N", 0.3398, 0.511, 0.5013], ["O", 0.8119, 0.1305, 0.5233], ["O", 0.0224, 0.9409, 0.6056], ["O", 0.7412, 0.6017, 0.2165], ["N", 0.1989, 0.3424, 0.3789], ["O", 0.5661, 0.0965, 0.1446], ["Hf", 0.2194, 0.9129, 0.5382], ["N", 0.6744, 0.8388, 0.1188], ["O", 0.9312, 0.966, 0.3558], ["O", 0.2843, 0.5569, 0.0714], ["O", 0.6009, 0.3469, 0.1756], ["O", 0.7765, 0.5325, 0.001], ["Hf", 0.3507, 0.9496, 0.8403], ["Hf", 0.0886, 0.3346, 0.7654], ["Hf", 0.4819, 0.2314, 0.263], ["Si", 0.6627, 0.1703, 0.4989], ["N", 0.6738, 0.7526, 0.8913], ["O", 0.3458, 0.7776, 0.9249], ["Hf", 0.0151, 0.3666, 0.3625], ["Si", 0.9877, 0.9515, 0.0047], ["O", 0.3206, 0.0071, 0.0238], ["Hf", 0.256, 0.1902, 0.9895], ["O", 0.7124, 0.8776, 0.3835], ["Hf", 0.7794, 0.4277, 0.5809], ["O", 0.9376, 0.6919, 0.2378], ["O", 0.0035, 0.1747, 0.6959], ["O", 0.9856, 0.0694, 0.9213], ["Hf", 0.5548, 0.1638, 0.9787], ["O", 0.3403, 0.1149, 0.2481], ["O", 0.5684, 0.6492, 0.6701], ["Hf", 0.4462, 0.4517, 0.0885], ["N", 0.9664, 0.4585, 0.8054], ["O", 0.1332, 0.2027, 0.118], ["O", 0.5021, 0.6279, 0.1777], ["O", 0.1594, 0.7735, 0.4321], ["O", 0.796, 0.2782, 0.7191], ["O", 0.0064, 0.9802, 0.1514], ["Si", 0.3418, 0.3841, 0.4146], ["O", 0.1783, 0.9679, 0.3273], ["O", 0.8538, 0.3981, 0.2644], ["O", 0.324, 0.6608, 0.3284], ["Hf", 0.1923, 0.7041, 0.988], ["Si", 0.0052, 0.6014, 0.8463], ["Hf", 0.0425, 0.8207, 0.3043], ["N", 0.9101, 0.3319, 0.0313], ["N", 0.0217, 0.1854, 0.3315], ["O", 0.9152, 0.7703, 0.4542], ["O", 0.5609, 0.695, 0.3979], ["O", 0.8684, 0.8751, 0.9863], ["O", 0.7627, 0.593, 0.5137], ["Si", 0.7245, 0.8734, 0.9797]]}, "run_times": ["r²SCAN and HSE06 on the channel's crystal in our DFT code (4 atoms): 11 s on 16 vCPUs (Intel Xeon).", "melt, quench and vibrations of the glass with PET-MAD, 6 runs (104 atoms): 2,120 to 2,513 s each on 4 vCPUs (AMD EPYC).", "r²SCAN relaxation of the glass in our DFT code, 6 runs (104 atoms): 270 to 1,382 s each on 16 vCPUs (Intel Xeon).", "levels of the glass in our DFT code, once with HSE06 and twice with dielectric-dependent PBE0, 6 runs (104 atoms): 652 to 1,276 s each on 16 vCPUs (Intel Xeon).", "melt and quench of the insulator on the channel with PET-MAD, 10 runs (289 atoms): 601 to 1,875 s each on 16 vCPUs (AMD EPYC, Intel Xeon).", "r²SCAN relaxation of the stack in our DFT code, 10 runs (379 atoms): 541 to 1,577 s each on 16 vCPUs (Intel Xeon)."]}